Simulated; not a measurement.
{"formula": "LiGdO2", "space_group": "Pnma", "property": "dielectric response", "method": {"name": "r²SCAN finite displacements for the vibrations and the Born charges, by forces and Berry phases, and HSE06 perturbation theory for the electronic permittivity, at 0 K, in its magnetic order", "program": "dft", "known_error": "In our tests of this method on magnetic insulators in which HSE06 gave a value, most of them with a U, the electronic permittivity was typically 5% from the measured one (12 crystals, whose mean errors reached 10%), and the static one typically 7% (15, many measured at room temperature, whose mean errors reached 21%)."}, "notes": ["Perturbation theory here doesn't take r²SCAN with spin, so the electronic permittivity is HSE06's, on the same structure.", "The indices and the reflectance, at normal incidence, hold well below the gap and above the vibrations, and the polarisability is by Clausius and Mossotti's relation. A single permittivity is a mean over directions, and the single index and the reflectance follow from the mean electronic permittivity. The principal indices are listed lowest first, and the birefringence is their spread.", "Tensors have x along a and y in the plane of a and b, and a Born tensor is that of the atom at its site's listed position, with a row for each direction of the field. An element's sites are numbered in the structure's order.", "The listed frequencies are harmonic, at Γ and transverse, with each degenerate set given once. Stability away from Γ wasn't calculated.", "The remaining notes are on the crystal's structure and ground state.", "The gap in r²SCAN is typically 20 to 30% too narrow, by our tests.", "r²SCAN can choose the wrong magnetic order, or give one to a crystal that really has none."], "structure": {"cell": {"a": 11.358, "b": 3.429, "c": 5.306}, "sites": [["Li", "4c", 0.0646, 0.25, 0.096], ["Gd", "4c", 0.3595, 0.25, 0.045], ["O", "4c", 0.0269, 0.25, 0.7448], ["O", "4c", 0.2019, 0.25, 0.2994]], "relaxed_in": "r²SCAN", "starting_structure": "a calculated one from the Materials Project"}, "values": {"static_permittivity": 15.9, "electronic_permittivity": 3.52, "ionic_permittivity": 12.4, "refractive_index": 1.87, "principal_refractive_indices": [1.816, 1.879, 1.928], "birefringence": 0.112, "reflectance_below_the_gap": 0.093, "electronic_polarisability_Å3_per_formula_unit": 5.63, "static_permittivity_tensor": [[15.7, 0, 0], [0, 21.6, 0], [0, 0, 10.4]], "electronic_permittivity_tensor": [[3.53, 0, 0], [0, 3.72, 0], [0, 0, 3.3]], "born_charges_e": [{"site": "Li", "mean": 1.0, "tensor": [[0.92, 0, -0.01], [0, 0.94, 0], [0.01, 0, 1.16]]}, {"site": "Gd", "mean": 3.82, "tensor": [[3.9, 0, -0.16], [0, 4.24, 0], [-0.37, 0, 3.31]]}, {"site": "O1", "mean": -2.34, "tensor": [[-2.4, 0, 0.02], [0, -2.52, 0], [0.02, 0, -2.09]]}, {"site": "O2", "mean": -2.48, "tensor": [[-2.41, 0, 0.92], [0, -2.66, 0], [0.96, 0, -2.38]]}], "infrared_active_frequencies_cm-1": [112, 143, 195, 227, 227, 237, 301, 316, 359, 380, 405, 429, 466, 513, 566, 587, 615], "permittivity_that_each_adds": [0.44, 0.08, 0.0, 2.61, 5.49, 0.71, 0.69, 0.33, 0.46, 0.24, 0.05, 0.47, 0.28, 0.3, 0.13, 0.01, 0.06], "other_optical_frequencies_cm-1": [56, 74, 77, 90, 140, 146, 153, 194, 236, 248, 259, 260, 302, 330, 347, 347, 351, 363, 368, 372, 375, 379, 464, 482, 487, 593, 615, 662], "highest_polar_longitudinal_frequency_cm-1": 703}, "ground_state": {"method": "r²SCAN", "program": "dft", "energy_above_hull_meV_per_atom": 0, "magnetic_order": "antiferromagnetic"}, "notes_on_the_results": {"notes": ["Of the 12.4 that the ions add to the mean permittivity, 5.49 comes from the vibration at 227 cm⁻¹ (kinetic energy 81% O and 11% Li) and 2.61 from that at 227 cm⁻¹ (63% O and 27% Gd). The lowest vibration that adds 0.1 or more is at 112 cm⁻¹ (75% Gd and 19% O), and adds 0.44. The polar vibrations' mean frequency, weighted by what each adds and taken over inverse squares, is 231 cm⁻¹.", "The lowest optical vibration's kinetic energy is 83% Gd and 11% O, and the highest one's 61% O and 36% Li.", "The structure's symmetry forbids piezoelectricity.", "For comparison, the crystal was relaxed again and calculated wholly in PBEsol. Its volume there is 1.8% smaller. Its gap on the k-mesh is then 3.54 eV. That gives a mean electronic permittivity of 4.15 and a static one of 17.0, with the lowest vibration at 53 cm⁻¹. That relaxation, and any run in PBEsol with phonons or Berry phases, count in this record's times, but not in its values."]}, "run_times": {"this_property": ["r²SCAN finite-difference Γ-point phonons with their ground state (16 atoms, 48 k-points, spin-polarised): 4.8 min on 16 vCPUs (AMD EPYC).", "r²SCAN single point with Berry-phase polarisation, 9 runs (16 atoms, 70 k-points, spin-polarised): 27 to 49 s each on 4 vCPUs, summing to 5.5 min.", "r²SCAN single point with Berry-phase polarisation, 8 runs (16 atoms, 70 k-points, spin-polarised): 13 to 19 s each on 16 vCPUs (AMD EPYC), summing to 2.0 min.", "HSE06 single point (16 atoms, 12 k-points, spin-polarised): 22 s on 16 vCPUs (AMD EPYC).", "HSE06 DFPT permittivity and Born charges with their ground state (16 atoms, 12 k-points, further k-points of its own for the field's response, spin-polarised): 3.5 min on 16 vCPUs (AMD EPYC).", "PBEsol single point, 2 runs (16 atoms, spin-polarised): 15 s (48 k-points) and 31 s (216 k-points) on 4 vCPUs (AMD EPYC).", "PBEsol relaxation (16 atoms, 48 k-points, spin-polarised, 7 steps): 24 s on 4 vCPUs (AMD EPYC).", "PBEsol single point with band energies, 2 runs (16 atoms, 216 k-points, spin-polarised): 12 s (bands at 14 k-points) and 21 s (bands at 91 k-points) on 16 vCPUs (AMD EPYC).", "PBEsol DFPT Γ-point phonons, permittivity and Born charges with their ground state (16 atoms, 48 k-points, further k-points of its own for the field's response, spin-polarised): 70 s on 16 vCPUs (AMD EPYC).", "Together these used 3.8 vCPU-hours."]}}